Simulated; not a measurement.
{"formula": "RbTl2ScBr6", "space_group": "R-3", "property": "band gap", "method": {"name": "HSE06, without phonons or spin–orbit coupling, but for the values that name the coupling", "program": "dft", "known_error": "In our tests on ten halides of Tl or Pb, HSE06 without spin–orbit coupling missed the measured gap by 0.3 eV on average, either way."}, "notes": ["The change that spin–orbit coupling makes to the gap is from HSE06 made self-consistent with it.", "In our tests on five halides of Tl or Pb, HSE06's gap with the coupling was 0.4 to 1.0 eV narrower than the measured one.", "Coordinates of k are in the reciprocal axes of the conventional cell."], "values": {"band_gap_eV": 4.2, "gap_type": "direct", "valence_top_at": "zone-boundary point k = (0, 0, 1.5)", "conduction_bottom_at": "zone-boundary point k = (0, 0, 1.5)", "least_direct_gap_eV": 4.2, "band_gap_with_spin_orbit_eV": 4.02, "least_direct_gap_with_spin_orbit_eV": 4.02}, "structure": {"cell": {"a": 8.385, "c": 17.606}, "sites": [["Rb", "3a", 0, 0, 0], ["Tl", "6c", 0, 0, 0.269], ["Sc", "3b", 0, 0, 0.5], ["Br", "18f", 0.0306, 0.2711, 0.5871]], "relaxed_in": "r²SCAN+rVV10", "starting_structure": "a calculated one from the Alexandria database"}, "ground_state": {"method": "r²SCAN+rVV10", "program": "dft", "energy_above_hull_meV_per_atom": 45, "band_gap_eV": 3.38, "band_gap_with_spin_orbit_eV": 3.29, "magnetic_order": "none"}, "notes_on_the_results": {"notes": ["The remaining notes are on the crystal's structure and ground state.", "The crystal's relaxation began in space group R3 with 10 atoms in the primitive cell, and ended within 0.03 Å of the higher symmetry of space group R-3."]}, "run_times": {"this_property": ["HSE06 single point with band energies, 2 runs (10 atoms): 5 s (16 k-points, bands at 1 k-point) and 26 s (3×3×3 k-mesh, bands at 3 k-points) on 16 vCPUs.", "HSE06+SOC single point with band energies (10 atoms, 16 k-points, bands at 1 k-point): 1.8 min on 16 vCPUs (Intel Xeon).", "Together these used 37 vCPU-minutes."]}}